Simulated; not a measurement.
{"formula": "HfRhPt2", "space_group": "P4/mmm", "property": "plasma frequency and Fermi velocity", "method": {"name": "r²SCAN", "program": "The DFT code and BoltzTraP2 26.3.1", "known_error": "In our tests on 28 metals, its plasma frequencies missed the measured ones by 13% in the median and were mostly too high, most of all in the magnets Fe and FeSn, at 1.7 and 2.6 times the measured."}, "notes": ["BoltzTraP2 interpolated the bands from 720 irreducible k-points. The sums over the Fermi surface are at 300 K, without spin–orbit coupling. The plasma frequency is Drude's, unscreened. All electrons are taken to have one mean free path λ, which isn't calculated. Correlations that make electrons heavier are left out."], "values": {"plasma_frequency_eV": 4.6, "rms_fermi_velocity_1e5_m_per_s": 4.19, "resistivity_times_mean_free_path_1e-16_ohm_m2": 11.1, "lowest_plasma_frequency_eV": 4.53, "highest_plasma_frequency_eV": 4.74, "resistivity_times_mean_free_path_along_best_axis_1e-16_ohm_m2": 10.0, "resistivity_times_mean_free_path_along_worst_axis_1e-16_ohm_m2": 11.7}, "structure": {"cell": {"a": 3.939, "c": 4.035}, "sites": [["Hf", "1a", 0, 0, 0], ["Rh", "1c", 0.5, 0.5, 0], ["Pt", "2e", 0, 0.5, 0.5]], "relaxed_in": "r²SCAN", "starting_structure": "a calculated one from the Alexandria database"}, "ground_state": {"method": "r²SCAN", "program": "dft", "energy_above_hull_meV_per_atom": 0, "magnetic_order": "none"}, "notes_on_the_results": {"notes": ["The plasma frequency is 4.53 eV in the ab plane and 4.74 along c, with a root mean square of 4.60. On their own k-mesh, these sums have 0.72 states per eV and atom at the Fermi level.", "The resistivity times λ is 11.7 × 10⁻¹⁶ Ω m² in the ab plane and 10.0 along c, with a harmonic mean of 11.1."]}, "run_times": {"this_property": ["r²SCAN single point with band energies, 5 runs (4 atoms, 686 k-points): from 12 s (bands at 120 k-points) to 18 s (bands at 320 k-points) on 4 vCPUs, summing to 79 s.", "BoltzTraP2, band interpolation and Boltzmann transport, 3 runs (4 atoms, 5 bands): from 10 s (294 irreducible k-points) to 13 s (720 irreducible k-points) on 4 vCPUs (Intel Xeon), summing to 34 s.", "Together these used 7.5 vCPU-minutes."]}}